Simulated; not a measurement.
{"formula": "PuP2O6F2", "space_group": "C2/m", "property": "magnetic ordering temperature, exchange couplings and magnons", "method": {"name": "r²SCAN+rVV10 fit to collinear orders' energies, with a classical Monte Carlo", "program": "The DFT code and UppASD 6.0.2", "known_error": "Our tests had too few crystals with such spins to give its error."}, "notes": ["These values belong to the calculated collinear order, which may well not be the real one, and another order would have others.", "The couplings are from the energies of collinear orders, with the relaxed crystal held. 13 runs were made, in cells of up to 44 atoms. The k-meshes have 16 to 36 points.", "The Curie–Weiss temperature is much rougher than an ordering temperature, and can have the wrong sign where couplings compete.", "With the same couplings, quantum spins S would have mean-field and Curie–Weiss temperatures (S + 1)/S times as large as these classical ones.", "The remaining notes are on the crystal's structure and ground state.", "A partly filled 5f shell has several states in r²SCAN, and a calculation can end in one that is up to 0.1 eV per atom above the lowest, with another gap and another ranking of the magnetic orders. An order of the 5f electrons can distort a crystal far more here than it really does: in our tests it strained a cubic one by 3.5%.", "r²SCAN puts the filled 5f levels of plutonium too high and the empty ones too low, so the real gap may be much wider than r²SCAN's, as it was by 1.5 to 2 eV in our tests of three dioxides.", "r²SCAN+rVV10 can choose the wrong magnetic order, or give one to a crystal that really has none."], "caution": "Some of these results are doubtful; see the notes after them.", "values": {"curie_temperature_K": null}, "structure": {"cell": {"a": 9.75, "b": 5.784, "c": 5.453, "beta": 91.52}, "sites": [["Pu", "2a", 0, 0, 0], ["P", "4i", 0.3422, 0, 0.708], ["O", "4i", 0.2031, 0, 0.8246], ["O", "8j", 0.0764, 0.2815, 0.2431], ["F", "4i", 0.3132, 0, 0.4265]], "relaxed_in": "r²SCAN+rVV10", "starting_structure": "a calculated one, made by putting other elements into a structure from the Materials Project or the Crystallography Open Database and relaxing it with the learned potential PET-OMat"}, "ground_state": {"method": "r²SCAN+rVV10", "program": "dft", "energy_above_hull_meV_per_atom": 0, "magnetic_order": "ferromagnetic", "kind_of_order_is_decided_in_this_method": false}, "notes_on_the_results": {"notes": ["Because of the f moments of Pu, none of the figures below is given as a value.", "They are fitted to E = −Σ J e·e over pairs of unit vectors, so a positive J favours parallel spins. There are 5 couplings, out to 7.9 Å, which take in those of longer bonds. Of the couplings, 2 are too small to tell from none, and taken as none. The fit has no separate term for one bond within that reach, at 7.95 Å, so its coupling is either missing or taken in by others. The fit misses the energies by 0.00 meV per spin, where those energies span 2.0 meV per spin. The spins are Pu 4.0 μB, by the orders' net moments. Spin–orbit coupling is left out, and the functional describes the f moments of Pu badly, so what follows may be far from the truth.", "The chief couplings in meV, each with the first atom's number of such neighbours: Pu–Pu +0.49 (4 at 5.67 Å), −0.32 (2 at 5.78 Å), 0.00 (4 at 7.78 Å).", "All of one atom's couplings add up to: Pu +1.33 meV.", "Cooled in UppASD, the model ends in a spiral or canted state, 0.04 meV per spin below this order. That gain is 5.1% of the cooled state's energy. In that state the Pu–Pu pairs at 5.67 Å that are parallel in this order have a mean cosine of +0.77, and the Pu–Pu pairs at 5.78 Å that are parallel in this order have a mean cosine of +0.17.", "In a classical Monte Carlo (UppASD) the cooled state orders at 1.6 K, against 5.4 K in mean field. That state isn't the collinear order that was calculated. In one direction its order has next to no stiffness, since its layers or chains are hardly coupled or since couplings cancel, and a lone layer or chain of such spins never quite orders. So the Monte Carlo's figure is only an estimate: the temperature at which the order spreads across the finite sample that was simulated, or across one of its layers. Whether and where the real crystal orders would depend on its anisotropy and on quantum fluctuations, which are left out. The Curie–Weiss temperature is +5.1 K for these classical spins.", "The remaining notes are on the crystal's structure and ground state.", "The crystal's relaxation began in space group P-3m1 with 11 atoms in the primitive cell, and didn't keep that symmetry.", "The ground state's moments on plutonium are the spins alone, without the orbital moments that spin–orbit coupling brings. The real moments on plutonium, and their order, may be quite different, or they may vanish.", "The magnetic order is undecided, since an order that lay near or below parallel spins in rougher runs has no final run on this structure."]}, "run_times": {"this_property": ["r²SCAN+rVV10 single point, 13 runs (spin-polarised): from 25 s (22 atoms, 36 k-points) to 1.8 min (44 atoms, 18 k-points) on 16 vCPUs, summing to 14 min.", "UppASD, classical Heisenberg Monte Carlo temperature scan with the model's ground state (2 spins and 10 couplings per cell, supercells of some thousands of spins): 22 s on 16 vCPUs (Intel Xeon).", "Together these used 3.9 vCPU-hours."]}}